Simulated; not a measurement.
{"formula": "NaCuO", "space_group": "I4/mmm", "property": "vacancy", "of": {"defect": "Cu vacancy", "charge": 0}, "method": {"name": "r²SCAN supercell, relaxed in a fixed cell", "program": "dft", "known_error": "In 25 pure metals the vacancy's energy was 0.3 eV from the measured one on average and up to 1.1 eV off, and five vacancies other than O's in compounds with a gap were 0.2 to 1.1 eV too low; no alloy or metallic compound was checked, and of magnetic compounds only two oxides, whose O vacancies were 0.3 and 0.9 eV too high."}, "notes": ["It is in a supercell of 96 atoms that repeats every 12.4 Å.", "In the compound the chemical potential of Cu is at most its element's, and wherever it is lower, the vacancy costs less by as much.", "Only the neutral defect was calculated, though in a crystal with a gap a charged one may cost less.", "The remaining notes are on the crystal's structure and ground state.", "r²SCAN puts Cu's and Ag's filled d levels too high, so such a compound's gap is typically 0.8 to 1.5 eV too narrow, and can close."], "caution": "Some of these results are doubtful; see the notes after them.", "values": {"formation_energy_with_its_atom_put_in_its_element_eV": 1.53, "the_same_with_no_atom_moved_eV": 1.86, "element_as": "fcc Cu (space group Fm-3m)", "change_of_net_moment_muB": 0.9}, "structure": {"cell": {"a": 8.748, "c": 4.665}, "sites": [["Na", "8i", 0.3268, 0, 0], ["Cu", "8h", 0.3511, 0.3511, 0], ["O", "8j", 0.2052, 0.5, 0]], "relaxed_in": "r²SCAN", "starting_structure": "a measured one from the Crystallography Open Database"}, "ground_state": {"method": "r²SCAN", "program": "dft", "energy_above_hull_meV_per_atom": 0, "magnetic_order": "none"}, "notes_on_the_results": {"notes": ["Relaxing moves the nearest atoms: 2 O by 0.14 Å outwards.", "The crystal's gap in r²SCAN is 1.67 eV, and the vacancy leaves 1.0 empty states about 0.1 eV above the valence band.", "Many real oxides, nitrides and halides trap a hole on one or two anions beside a cation's vacancy, and a functional without exact exchange tends to spread it. So such a vacancy's empty levels may lie much deeper in the gap, and nothing here shows that it is a shallow acceptor.", "A learned potential (PET-OMat) gave DFT its first guess, and found no other low minimum by pushing the atoms around this vacancy."]}, "run_times": {"this_property": ["The learned potential PET-OMat, relaxations of a supercell with a vacancy (95 atoms, 1 defect position): 54 s on 16 vCPUs (AMD EPYC).", "r²SCAN relaxation in a fixed cell, 3 runs (9 k-points): from 45 s (96 atoms, 5 steps) to 96 s (95 atoms, spin-polarised, 5 steps) on 16 vCPUs (Intel Xeon), summing to 3.9 min.", "r²SCAN single point, 4 runs (95 atoms, spin-polarised): from 85 s to 1.8 min (both of those: 9 k-points) on 16 vCPUs (Intel Xeon), summing to 6.2 min.", "r²SCAN single point, 2 runs (12 atoms): 23 s (72 k-points) and 51 s (128 k-points) on 4 vCPUs (Intel Xeon).", "Together these used 3.0 vCPU-hours.", "Its runs, timed or not, include those on the perfect crystal, but not any shared ones behind its element's energy."]}}